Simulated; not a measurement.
{"formula": "Ce3Pd4Si4", "space_group": "Immm", "property": "altermagnetism and spin splitting", "method": {"name": "r²SCAN", "program": "dft", "known_error": "Its classing of a given order agreed with a second analysis for all 137 antiferromagnets in our tests, so it is as sure as the calculated order and structure."}, "notes": ["The remaining notes are on the crystal's structure and ground state.", "r²SCAN leaves the 4f electron of trivalent Ce at the Fermi level, which can make an insulator a metal. A partly filled 4f shell has several states in r²SCAN, and a calculation can end in one that is up to 0.1 eV per atom above the lowest.", "r²SCAN can give a metal moments that are too large, or that the real one lacks, and can choose the wrong order."], "values": {"is_altermagnet": false, "largest_spin_moment_within_a_sphere_μB": 0.91}, "structure": {"cell": {"a": 4.174, "b": 4.253, "c": 24.52}, "sites": [["Ce", "2a", 0, 0, 0], ["Ce", "4j", 0.5, 0, 0.3535], ["Pd", "4i", 0, 0, 0.2488], ["Pd", "4j", 0.5, 0, 0.0981], ["Si", "4i", 0, 0, 0.4513], ["Si", "4j", 0.5, 0, 0.1974]], "relaxed_in": "r²SCAN", "starting_structure": "a calculated one from the Materials Project"}, "ground_state": {"method": "r²SCAN", "program": "dft", "energy_above_hull_meV_per_atom": 0, "magnetic_order": "antiferromagnetic"}, "notes_on_the_results": {"notes": ["In the calculated order, spins are opposed in all of the Ce1–Ce1 pairs at 4.17 Å and in all of the Ce2–Ce2 pairs at 4.17 Å. An element's sites are numbered as they come in the structure. The real crystal's pattern can be another.", "It isn't an altermagnet, since a translation takes one spin's atoms to the other's, which makes the two spins' bands the same at every k-point. None of the orders that were searched is one."]}}